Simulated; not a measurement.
{"formula": "Pd3Au4Zn2", "space_group": "Immm", "property": "Bader charges", "method": {"name": "r²SCAN, with Bader's analysis of the density", "program": "our DFT code", "known_error": "In our tests on over 100 crystals, our DFT code's and VASP's mean charges of an element differed by 0.01 e in the median, and by about 0.3 e at most, in perchlorates, where our DFT code's match a calculation with all the electrons."}, "notes": ["Sites are numbered by element in the order of the structure's list, and are given only where an element's atoms differ by 0.05 e or more.", "A Bader charge is not an oxidation state: in a salt it's usually smaller, and in an alloy it also counts how the atoms share the space.", "Our own script averages the atoms' charges, and gives any maximum of the density on a bond between two like atoms of a non-metal or metalloid to those atoms.", "Electrons between the atoms, as in an electride, count as an atom's unless the density has a maximum there.", "The values leave out spin–orbit coupling."], "structure": {"cell": {"a": 2.835, "b": 7.679, "c": 13.325}, "sites": [["Pd", "2a", 0, 0, 0], ["Pd", "4j", 0.5, 0, 0.3691], ["Au", "8l", 0, 0.3245, 0.3306], ["Zn", "4h", 0, 0.1789, 0.5]], "relaxed_in": "r²SCAN", "starting_structure": "a calculated one from the Alexandria database"}, "values": {"mean_charges_e": {"Pd": -0.15, "Au": -0.16, "Zn": 0.54}, "charges_of_unlike_sites_e": {"Pd1": -0.08, "Pd2": -0.18}, "mean_basin_volumes_Å3": {"Pd": 16.6, "Au": 18.2, "Zn": 11.2}}, "ground_state": {"method": "r²SCAN", "program": "our DFT code", "energy_above_hull_meV_per_atom": 90, "magnetic_order": "none"}, "run_times": {"this_property": ["Our DFT code, r²SCAN single point with Bader charges (9 atoms, 640 k-points): 55 s on 4 vCPUs (Intel Xeon)."]}}